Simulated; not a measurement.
{"formula": "Sr2LuTaO6", "space_group": "P2_1/c", "property": "refractive index and optical absorption", "method": {"name": "r²SCAN by independent particles, moved to HSE06's gap, without excitons, local fields, phonons or spin–orbit coupling", "program": "dft", "known_error": "In our tests on 54 crystals with direct gaps over 1.2 eV, it missed the refractive index measured below the gap by 3% on average, while Abbe numbers were about a quarter too high, and absorption near the edge was often only half the measured."}, "notes": ["r²SCAN puts lutetium's filled 4f level too high, so it may form the valence top here or mix into it, where a real crystal's doesn't.", "The onsets share the error of HSE06's gap. In our tests on 35 oxides of early transition metals to which it gave over 4 eV, HSE06's gap was always wider than the measured one, mostly an edge of absorption, by 1.0 eV on average.", "The remaining notes are on the crystal's structure and ground state.", "In a wide-gap oxide of Ti, V, Nb, Ta, Mo or W, the gap in r²SCAN is typically 0 to 15% below the measured edge of absorption, by our tests.", "With spin–orbit coupling a gap in r²SCAN is usually too narrow, so it needn't be nearer the real one than the gap without."], "caution": "Some of these results are doubtful; see the notes after them.", "values": {"refractive_index_at_long_wavelengths": 1.96, "electronic_permittivity": 3.85, "refractive_index_at_589_nm": 2.0, "birefringence_at_long_wavelengths": 0.009, "birefringence_at_589_nm": 0.009, "abbe_number": 40, "onset_of_direct_absorption_at_1_per_μm_eV": 5.6, "onset_above_band_gap_eV": 0.11, "onset_of_direct_absorption_at_10_per_μm_eV": 5.79, "direct_absorption_at_589_nm_per_μm": 0, "efficiency_of_an_ideal_solar_cell_0.5_μm_thick_by_direct_absorption_percent": 0.0}, "structure": {"cell": {"a": 5.776, "b": 5.824, "c": 10.007, "beta": 125.11}, "sites": [["Sr", "4e", 0.2567, 0.0317, 0.7499], ["Lu", "2a", 0, 0, 0], ["Ta", "2d", 0.5, 0, 0.5], ["O", "4e", 0.1886, 0.0189, 0.2627], ["O", "4e", 0.2652, 0.7027, 0.038], ["O", "4e", 0.3396, 0.2262, 0.0403]], "relaxed_in": "r²SCAN", "starting_structure": "a guess, made by putting other elements into another crystal's structure, and relaxing or resizing it with learned potentials"}, "ground_state": {"method": "r²SCAN", "program": "dft", "energy_above_hull_meV_per_atom": 0, "magnetic_order": "none"}, "notes_on_the_results": {"notes": ["Every transition is moved up by 1.26 eV, which makes the least direct gap 5.49 eV, as in HSE06. That is also its band gap.", "The transition across r²SCAN's least direct gap, at Γ, is weak: its Kane energy 2|p|²/m is 0.27 eV, as a mean over polarisations. The first transition at that point whose mean Kane energy is 1 eV or more lies 0.16 eV higher.", "The polarisations' onsets lie close together: their spread, from where one reaches 1 per μm to where all do, is 0.08 eV.", "Up to 12 eV, the mean ε₂, smoothed by 0.1 eV, has peaks of 5.6 at 7.3 eV and 5.1 at 9.2 eV.", "Spin–orbit coupling, which is left out, narrows the least direct gap by 0.12 eV, and may move the onsets by as much.", "The remaining notes are on the crystal's structure and ground state.", "Learned potentials relaxed some other structures of this formula and put them higher, and DFT didn't calculate them, so one may still be lower."]}, "run_times": {"this_property": ["HSE06 single point with band energies (20 atoms, 24 k-points, bands at 5 k-points): 49 s on 16 vCPUs (Intel Xeon).", "r²SCAN single point with independent-particle optics (20 atoms, 75 k-points, 194 bands, k·p interpolation between the k-points): 2.2 min on 4 vCPUs (Intel Xeon).", "r²SCAN single point with independent-particle optics (20 atoms, 75 k-points, 1 k-point for the optics, 75 empty bands): 72 s on 4 vCPUs (Intel Xeon).", "Together these used 27 vCPU-minutes."]}}